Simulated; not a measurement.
{"formula": "CrVO4", "space_group": "Imma", "property": "relaxed structure and formation energy", "method": {"name": "r²SCAN+U (U = 1 eV on Cr and 1 eV on V)", "program": "dft", "known_error": "On oxides and halides with a U in our tests, it missed measured formation enthalpies by 0.03 eV per atom and volumes by 1% on average. Its competing phases and elements may have used any of our builds. Put on one zero, their energies agreed within 0.13 meV per atom in nine of ten, but about one magnetic run in fifty ended in another state."}, "notes": ["A learned potential took the relaxation's first steps, and DFT finished it. No distortion of lower symmetry was looked for, except any that an order of spins or orbitals brings, so the crystal may be unstable against one.", "The hull is built from a list of measured and predicted phases of these elements, in the same method. Most of those were relaxed by a learned potential and then loosely by DFT, which in a few left the potential's cell as it was.", "The energies of the metals with a U, and of O₂, F₂ and Cl₂, each have a shift that is fitted to measured formation enthalpies.", "A label such as O1 counts that element's sites, in the structure's order.", "The formation energy is relative to Cr's fitted energy, V's fitted energy and O₂'s fitted energy.", "Its gap is called direct or indirect in the zone of the magnetic cell, which is twice as large as the crystal's primitive cell and folds its bands.", "In our tests on oxides, the gap in r²SCAN with a U missed measured ones by 0.5 eV on average, and was about as often too wide as too narrow.", "r²SCAN+U can choose the wrong magnetic order, or give one to a crystal that really has none."], "caution": "Some of these results are doubtful; see the notes after them.", "structure": {"cell": {"a": 6.103, "b": 5.983, "c": 6.648}, "sites": [["Cr", "4a", 0, 0, 0], ["V", "4e", 0, 0.25, 0.4523], ["O", "8h", 0, 0.0253, 0.299], ["O", "8i", 0.2088, 0.25, 0.9813]], "relaxed_in": "r²SCAN+U (U = 1 eV on Cr and 1 eV on V)", "before_relaxation": {"source": "a calculated one from the Materials Project", "space_group": "Imma", "cell": {"a": 5.832, "b": 6.172, "c": 7.841}, "sites": [["Cr", "4a", 0, 0, 0], ["V", "4e", 0, 0.25, 0.3859], ["O", "8h", 0, 0.0308, 0.2566], ["O", "8i", 0.2284, 0.25, 0.9977]]}}, "values": {"formation_energy_eV_per_atom": -2.325, "energy_above_hull_meV_per_atom": 41, "band_gap_eV": 1.06, "gap_is_direct": false, "least_direct_gap_eV": 1.34, "density_g_per_cm3": 4.57, "volume_Å3_per_atom": 10.11, "magnetic_order": "antiferromagnetic", "kind_of_order_is_decided_in_this_method": true, "net_moment_μB_per_formula_unit": 0.0, "dimensions_of_bonding": 3, "is_polar": false, "nearest_neighbours_Å": {"V–O": 1.69, "Cr–O": 1.97}, "neighbours": {"Cr": "6 O (4 at 1.97 and 2 at 1.99 Å) [CrO₆ octahedron, angles 81 to 99°]", "V": "6 O (2 at 1.69, 2 at 1.83 and 2 at 2.33 Å) [VO₆ octahedron, uneven bonds, angles 80 to 106°]", "O1": "2 V at 1.69 and 2.33 Å and 1 Cr at 1.99 Å", "O2": "1 V at 1.83 Å and 2 Cr at 1.97 Å"}, "shortest_distances_of_other_pairs_Å": {"Cr–Cr": 2.99, "V–V": 3.06, "Cr–V": 3.36}, "lowest_mixture_of_other_formulas": [{"formula": "Cr2V4O13", "space_group": "P2_1/c", "share_of_atoms": 0.792, "formation_energy_eV_per_atom": -2.358, "structure_is_from": "the Materials Project"}, {"formula": "Cr2O3", "space_group": "R-3c", "share_of_atoms": 0.208, "formation_energy_eV_per_atom": -2.375, "structure_is_from": "the Materials Project"}], "energy_above_that_mixture_meV_per_atom": 36}, "measured": ["Measured on CrVO4 (phase II): band gap 2.6 eV.", "Measured on CrVO4 (Cmcm): optical gap 2.62 eV (from a Tauc plot for direct transitions, at room temperature, by optical absorption, on a pressed polycrystalline pellet).", "Measured on VCrO4 (Cmcm): volume 11.38 Å³/atom (diffraction)."], "notes_on_the_results": {"notes": ["The crystal's relaxation moved far from the starting structure.", "Through its 6 O, Cr shares edges with 2 Cr, and corners with 8 V. Through its 6 O, V shares edges with 2 V, and corners with 8 Cr.", "The crystal lies 41 meV per atom above another structure of this formula, a measured one (COD 1537316) in space group Cmcm. That structure has a formation energy of −2.367 eV per atom and 11.5 Å³ per atom, and is listed with 12 atoms in its primitive cell. On its own mesh of k-points, that structure's gap is 2.5 eV in r²SCAN+U (a full calculation may find another magnetic order, and a gap that differs by about 1 eV).", "Occupations of the d shells' natural orbitals, out of 1 for each spin, with U = 1 eV on Cr and 1 eV on V: Cr, majority 0.97, 0.96 × 2, 0.32, 0.28 and minority 0.25, 0.23, 0.10 × 2, 0.08; V, 0.37 × 2, 0.32, 0.29, 0.25 in both spins."]}, "run_times": {"relaxation_and_ground_state": ["The learned potential PET-OMat, first guess at the structure, which DFT may not use (12 atoms): 12 s on 4 vCPUs (Intel Xeon).", "r²SCAN+U single point, 16 runs: from 11 s (12 atoms, 108 k-points, light settings) to 44 s (24 atoms, 64 k-points, spin-polarised, light settings) on 4 vCPUs (Intel Xeon), summing to 6.4 min.", "r²SCAN+U single point, 6 runs (24 atoms, spin-polarised): from 5 s to 23 s (both of those: 48 k-points, light settings) on 16 vCPUs, summing to 80 s.", "r²SCAN+U relaxation (12 atoms, 4×4×4 k-mesh, spin-polarised, 12 steps): 56 s on 4 vCPUs (Intel Xeon).", "r²SCAN+U relaxation, 4 runs (spin-polarised): from 9 s (12 atoms, 192 k-points, 2 steps) to 28 s (24 atoms, 36 k-points, 13 steps) on 16 vCPUs (Intel Xeon), summing to 69 s.", "r²SCAN+U single point with band energies, 3 runs (24 atoms, 144 k-points, spin-polarised): from 19 s (bands at 7 k-points) to 33 s (bands at 73 k-points) on 16 vCPUs (Intel Xeon), summing to 81 s.", "Together these used 91 vCPU-minutes."]}}